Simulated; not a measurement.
{"formula": "Li2PuN2", "space_group": "P-3m1", "property": "electric field gradients and quadrupole couplings", "method": {"name": "r²SCAN", "program": "dft", "known_error": "In our tests on 74 crystals, none a known magnet or with a U, 83 quadrupole couplings lay typically 10% from the measured ones, but small ones can be far off, and in four salts with nearly degenerate d orbitals Fe's Mössbauer splittings were mostly 1.6 to 3 times too large."}, "notes": ["The gradients are for atoms at rest. Vzz is the tensor's principal value of largest size. A coupling is the size of eQVzz/h, for the isotope's tabulated quadrupole moment Q (Stone, IAEA, INDC(NDS)-0833, 2021).", "Spin–orbit coupling is left out, which can move the gradients at and beside Pu. In our tests it moved some heavy elements' by next to nothing, and Bi's in Bi₂Se₃ by over half.", "The gradients are those of the magnetic state, whose order, uneven filling of the orbitals or slight distortion can give a site a gradient or an asymmetry that the structure's symmetry forbids. Where it makes a site's atoms differ, the largest is given. An NQR line leaves out the hyperfine field of that order, which would split it.", "The remaining notes are on the crystal's structure and ground state.", "A partly filled 5f shell has several states in r²SCAN, and a calculation can end in one that is up to 0.1 eV per atom above the lowest, with another gap and another ranking of the magnetic orders. In our tests, r²SCAN's volumes for metals with moments on plutonium ran from 6% too small to 10% too large.", "The ground state's moments on plutonium are the spins alone, without the orbital moments that spin–orbit coupling brings. The real moments on plutonium, and their order, may be quite different, and in many such metals they vanish.", "DFT can miss strong correlation in the 5f bands of plutonium, so the real states at the Fermi level may be quite different.", "r²SCAN can give a metal moments that are too large, or that the real one lacks, and can choose the wrong order."], "caution": "Some of these results are doubtful; see the notes after them.", "structure": {"cell": {"a": 3.498, "c": 5.467}, "sites": [["Li", "2d", "1/3", "2/3", 0.3939], ["Pu", "1a", 0, 0, 0], ["N", "2d", "1/3", "2/3", 0.7728]], "relaxed_in": "r²SCAN", "starting_structure": "a calculated one, made by putting other elements into a structure from the Materials Project or the Crystallography Open Database and relaxing it with the learned potential PET-OMat"}, "values": {"sites": {"Li": {"Vzz_1e21_V_per_m2": -0.09, "asymmetry": 0.09, "isotope": "7Li", "quadrupole_coupling_size_MHz": 0.087, "highest_NQR_line_MHz": 0.043}, "Pu": {"Vzz_1e21_V_per_m2": null}, "N": {"Vzz_1e21_V_per_m2": 0.43, "asymmetry": 0.57, "Vzz_axis": "towards a neighbouring Li", "isotope": "14N", "quadrupole_coupling_size_MHz": 0.211, "highest_NQR_line_MHz": 0.189}}}, "ground_state": {"method": "r²SCAN", "program": "dft", "energy_above_hull_meV_per_atom": 0, "magnetic_order": "ferromagnetic"}, "notes_on_the_results": {"notes": ["In 10²¹ V/m², Vzz comes out as +34.5 (asymmetry 0.21) at Pu. That isn't given as a value, since the f shell may be partly filled, and this calculation can't be relied on for which of its orbitals are filled.", "By Löwdin's projections, N's p orbital along the axis of Vzz holds 1.43 electrons, and the two across it 1.42 each on average. These counts move charge from anions to cations, so they compare only between sites with like neighbours, and to about 0.03 electron. In our tests an imbalance of under 0.2 electron followed the gradient poorly.", "At Li, a coarser mesh of k-points may change the gradient by up to a quarter, or by 0.04 × 10²¹ V/m² where it is small.", "The remaining notes are on the crystal's structure and ground state.", "A distortion to a lower symmetry strains the crystal by up to 0.8% and shifts atoms by up to 0.03 Å, which is averaged out in the structure that is given.", "The ground state's bands, in r²SCAN, touch or overlap only slightly, and that functional can close a real gap."]}, "run_times": {"this_property": ["r²SCAN single point with electric field gradients, 2 runs (5 atoms, spin-polarised): 87 s (3,240 k-points) and 3.1 min (6,877 k-points) on 16 vCPUs (Intel Xeon).", "r²SCAN single point (5 atoms, 1,440 k-points, spin-polarised): 56 s on 16 vCPUs (Intel Xeon).", "Together these used 87 vCPU-minutes."]}}